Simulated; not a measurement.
{"formula": "In2PaI4Cl2", "space_group": "C2/m", "property": "refractive index and optical absorption", "method": {"name": "r²SCAN+rVV10 by independent particles, moved to HSE06's gap, without excitons, local fields, phonons or spin–orbit coupling", "program": "dft", "known_error": "We have no test on magnets, and in our tests on 54 other crystals with direct gaps over 1.2 eV, it missed the refractive index measured below the gap by 3% on average."}, "notes": ["Spin–orbit coupling, which is left out, splits a partly filled f shell, and may change the gap and this spectrum markedly.", "The onsets share the error of HSE06's gap. We have no test on such magnets, and in our tests on four magnetic dioxides of actinides HSE06 missed the measured gap by 0.3 eV on average.", "Coordinates of k are in the reciprocal axes of the conventional cell.", "The remaining notes are on the crystal's structure and ground state.", "Few compounds of Pa have been made, so a missing competing phase is likelier than usual.", "A partly filled 5f shell has several states in r²SCAN, and a calculation can end in one that is up to 0.1 eV per atom above the lowest, with another gap and another ranking of the magnetic orders.", "r²SCAN puts the filled 5f levels of protactinium too high and the empty ones too low, so the real gap may be much wider than r²SCAN's, as it was by 1.5 to 2 eV in our tests of three dioxides.", "With spin–orbit coupling a gap in r²SCAN+rVV10 is usually too narrow, so it needn't be nearer the real one than the gap without.", "r²SCAN+rVV10 can choose the wrong magnetic order, or give one to a crystal that really has none."], "caution": "Some of these results are doubtful; see the notes after them.", "structure": {"cell": {"a": 13.04, "b": 8.263, "c": 6.429, "beta": 98.6}, "sites": [["In", "4i", 0.3121, 0, 0.7573], ["Pa", "2a", 0, 0, 0], ["I", "8j", 0.1117, 0.2598, 0.7823], ["Cl", "4i", 0.1527, 0, 0.3067]], "relaxed_in": "r²SCAN+rVV10", "starting_structure": "a calculated one from the Alexandria database"}, "values": {"refractive_index_at_long_wavelengths": 2.07, "electronic_permittivity": 4.27, "refractive_index_at_589_nm": 2.13, "refractive_index_at_589_nm_by_polarisation": {"at 22° from c": 2.08, "along b": 2.16, "at 14° from a": 2.16}, "birefringence_at_long_wavelengths": 0.071, "birefringence_at_589_nm": 0.085, "abbe_number": 22, "onset_of_direct_absorption_at_1_per_μm_eV": 4.19, "onset_above_band_gap_eV": 1.27, "onset_of_direct_absorption_at_10_per_μm_eV": 5.04, "direct_absorption_at_589_nm_per_μm": 0, "efficiency_of_an_ideal_solar_cell_0.5_μm_thick_by_direct_absorption_percent": 1.1}, "ground_state": {"method": "r²SCAN+rVV10", "program": "dft", "energy_above_hull_meV_per_atom": 48, "magnetic_order": "ferromagnetic", "kind_of_order_is_decided_in_this_method": false}, "notes_on_the_results": {"notes": ["Every transition is moved up by 1.89 eV, which makes the least direct gap 2.94 eV, as in HSE06. That is also its band gap, to within 0.02 eV.", "The transition across r²SCAN+rVV10's least direct gap, at the zone-boundary point k = (1, 0, 0), is forbidden or nearly so: its Kane energy 2|p|²/m is under 0.01 eV. The first transition at that point whose mean Kane energy is 1 eV or more lies 2.13 eV higher.", "Direct absorption that is under 1 per μm, but can still matter in a thick piece, begins at the least direct gap of 2.94 eV.", "Some polarisation reaches 1 per μm at 3.81 eV, and each has done so by 4.32 eV. But they don't all reach it at once until 4.64 eV.", "Up to 10 eV, the mean ε₂, smoothed by 0.1 eV, has peaks of 9.2 at 6.6 eV and 4.4 at 9.1 eV.", "Sunlight (AM1.5G) offers 2.3 mA/cm² above the band gap of 2.92 eV, of which a film 500 nm thick on a mirror, with no reflection at its front, absorbs 0.4. With only the radiative loss of a perfect absorber with that gap, a film's efficiency would be 1.1%. That is as uncertain as the absorption near the edge.", "The shift exceeds the gap that it corrects, so the strength of the absorption near the edge is uncertain. Where that absorption is strong, the index is uncertain too, even at long wavelengths. In a magnet one shift for all transitions is crude, and those within an ion's own shell, which colour many such crystals, are missing. With Pa, spin–orbit coupling could lower the edge by anything from almost nothing to about 1.2 eV, and no value from this spectrum is corrected for that. If p, d or f levels of Pa and I form a band edge, spin–orbit coupling mixes them, which can brighten a weak or forbidden transition, though not one that parity forbids, and can shrink the spread between polarisations. r²SCAN+rVV10 misplaces the f levels of Pa, so the transitions from or to them are unreliable.", "The remaining notes are on the crystal's structure and ground state.", "The crystal's relaxation moved far from the starting structure.", "The ground state's moments on protactinium are the spins alone, without the orbital moments that spin–orbit coupling brings. The real moments on protactinium, and their order, may be quite different, or they may vanish.", "The magnetic order is undecided, since the lowest states are too close to rank with confidence.", "The gap depends on the order: in r²SCAN+rVV10 and on the same k-points, another state, with opposed spins and no net moment, has a gap that is 0.06 eV wider."]}, "run_times": {"this_property": ["HSE06 single point with band energies, 2 runs (9 atoms, 36 k-points, bands at 3 k-points, spin-polarised): 2.6 to 3.8 min each on 16 vCPUs.", "PBEsol+U single point, 2 runs (9 atoms, 9 k-points, spin-polarised): 13 to 29 s each on 4 vCPUs (Intel Xeon).", "PBEsol+U search for the lowest filling of the orbitals (9 atoms, 9 k-points, spin-polarised, light settings): 24 s on 4 vCPUs (Intel Xeon).", "r²SCAN+rVV10 single point with independent-particle optics, 2 runs (9 atoms, 144 k-points, spin-polarised): 58 s (1 k-point for the optics, 29 empty bands) and 3.6 min (70 empty bands, k·p interpolation between the k-points) on 16 vCPUs.", "Together these used 3.0 vCPU-hours."]}}